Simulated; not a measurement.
{"series": "added HX (9.9 per nm², or 3 for each (1×1) cell of the unreconstructed face (a tetragonal cell, with twice the cubic one's area)), on bare tetragonal SrTiO₃(001), TiO₂-ended", "what_changes": "the halogen X", "about": "These values are gathered from the members' own records, and the series may have further members that aren't given here. A pair of members is compared in the methods that have both. The methods disagree on it if two put it in opposite orders, each by more than any stated margin, and it's otherwise too close to tell if one is within that margin. Signs are counted likewise. A percentage is null where the mean size is within the margin. Agreement between methods doesn't show that they're right.", "quantities": [{"quantity": "the mean energy of HX(g) → HX(surface, split or whole), in eV", "methods_and_checks": ["r²SCAN+rVV10, on the lowest structures that a search on learned potentials and DFT's relaxations found. A mean or a change counts from the starting surface. RPBE, rev-vdW-DF2 and HSE06 are single points on the r²SCAN+rVV10 structures and lattice, and of those only rev-vdW-DF2 has dispersion. The cell keeps the untreated lattice, so a modified layer can be strained. Energies have no zero-point, thermal or spin–orbit terms, and none is a barrier. These values haven't been checked against measurements."], "members": [{"member": "F", "note": "Back bonds broken in the cell: 20. Added atoms that lie beneath a neighbour, other than H on N, O or a halogen: 0. Still whole: 0 of the 12 HF. New bonds among the surface's own atoms: 1 Ti–O. Formed, and still on the surface: 3 H₂O (1 bonded to an atom of the surface) and 2 H₃O⁺.", "r²SCAN+rVV10": -1.7, "RPBE": -1.16, "rev-vdW-DF2": -1.51, "HSE06": -1.48}, {"member": "Cl", "note": "Back bonds broken in the cell: 13. Added atoms that lie beneath a neighbour, other than H on N, O or a halogen: 4. Atoms other than H, N, O, S and halogens that lie over 1.2 Å from the starting places that they best match: 2 Sr (up to 5.5 Å; 2 lifted by over 1.5 Å, and at most 5.5). Still whole: 3 of the 12 HCl.", "r²SCAN+rVV10": -1.28, "RPBE": -0.79, "rev-vdW-DF2": -1.13, "HSE06": -1.09}, {"member": "Br", "note": "Back bonds broken in the cell: 8. Added atoms that lie beneath a neighbour, other than H on N, O or a halogen: 0. Atoms other than H, N, O, S and halogens that lie over 1.2 Å from the starting places that they best match: 2 Sr (up to 4.0 Å; 2 lifted by over 1.5 Å, and at most 4.0). Still whole: 4 of the 12 HBr.", "r²SCAN+rVV10": -1.25, "RPBE": -0.65, "rev-vdW-DF2": -1.09, "HSE06": -1.0}], "agreement": {"margin": 0.03, "all methods": {"on_each_member's_sign": {"agree": 3, "disagree": 0}, "on_each_pair's_order": {"agree": 2, "disagree": 0, "too_close_to_tell": 1}}, "RPBE against r²SCAN+rVV10": {"on_each_member's_sign": {"agree": 3, "disagree": 0}, "on_each_pair's_order": {"agree": 2, "disagree": 0, "too_close_to_tell": 1}, "mean_difference": 0.543, "mean_absolute_difference_as_percent_of_the_mean_size": 38.5, "mean_absolute_difference_in_changes_between_members_as_percent_of_their_mean_size": 24.4}, "rev-vdW-DF2 against r²SCAN+rVV10": {"on_each_member's_sign": {"agree": 3, "disagree": 0}, "on_each_pair's_order": {"agree": 2, "disagree": 0, "too_close_to_tell": 1}, "mean_difference": 0.167, "mean_absolute_difference_as_percent_of_the_mean_size": 11.8, "mean_absolute_difference_in_changes_between_members_as_percent_of_their_mean_size": 8.9}, "HSE06 against r²SCAN+rVV10": {"on_each_member's_sign": {"agree": 3, "disagree": 0}, "on_each_pair's_order": {"agree": 2, "disagree": 0, "too_close_to_tell": 1}, "mean_difference": 0.22, "mean_absolute_difference_as_percent_of_the_mean_size": 15.6, "mean_absolute_difference_in_changes_between_members_as_percent_of_their_mean_size": 13.3}}}, {"quantity": "the rise of the vacuum level over the slab's inside, in eV", "methods_and_checks": ["r²SCAN+rVV10, on the lowest structures that a search on learned potentials and DFT's relaxations found. A mean or a change counts from the starting surface. RPBE, rev-vdW-DF2 and HSE06 are single points on the r²SCAN+rVV10 structures and lattice, and of those only rev-vdW-DF2 has dispersion. The cell keeps the untreated lattice, so a modified layer can be strained. Energies have no zero-point, thermal or spin–orbit terms, and none is a barrier. These values haven't been checked against measurements. A rebuilt layer's shift of levels depends on the structure that its search ended in, which all the methods share. In 76 such layers a second search moved it by a mean 22% (0.24 eV) in r²SCAN+rVV10, and by up to 2 eV, with a change of sign. It moved 78 plain overlayers' shifts by a mean 4%, and seven of those by 0.05 to 0.5 eV."], "members": [{"member": "F", "r²SCAN+rVV10": 0.91, "RPBE": 0.89, "rev-vdW-DF2": 0.81, "HSE06": 1.04}, {"member": "Cl", "r²SCAN+rVV10": 1.73, "RPBE": 1.75, "rev-vdW-DF2": 1.55, "HSE06": 1.81}, {"member": "Br", "rev-vdW-DF2": 1.01, "HSE06": 1.28}]}, {"quantity": "the energy to take off SrX₂(g), in eV", "methods_and_checks": ["r²SCAN+rVV10. Each value is one local removal from the lowest structure that a search found, with ligands from within 5 Å. What stays behind was only relaxed, so a value is an upper bound, and can jump by several eV between members with the atom that was within reach and how well its hole heals. All the methods share those structures, so their agreement doesn't make such a jump a trend in etching. None has been checked against a measurement. RPBE, rev-vdW-DF2 and HSE06 are single points on the r²SCAN+rVV10 structures and lattice, and of those only rev-vdW-DF2 has dispersion. The cell keeps the untreated lattice, so a modified layer can be strained. Energies have no zero-point, thermal or spin–orbit terms, and none is a barrier."], "members": [{"member": "F", "note": "Bonds cut: 8 Sr–O, 1 Sr–F and 2 Ti–F. It had 1 of its 2 ligands, but by the net change it left 1 of those behind, and took 2 from other atoms.", "r²SCAN+rVV10": 5.88, "RPBE": 3.19, "rev-vdW-DF2": 5.12, "HSE06": 4.77}, {"member": "Cl", "note": "Bonds cut: 1 Sr–O, 3 Sr–Cl, 1 Cl–H and 1 Ti–Cl. It had 2 of its 2 ligands already.", "r²SCAN+rVV10": 3.88, "RPBE": 2.3, "rev-vdW-DF2": 3.58, "HSE06": 3.03}, {"member": "Br", "note": "Bonds cut: 2 Sr–O, 5 Sr–Br and 2 Br–H. It had 2 of its 2 ligands, but by the net change it left 1 of those behind, and took 1 from other atoms.", "RPBE": 2.04, "rev-vdW-DF2": 3.51, "HSE06": 3.06}]}, {"quantity": "the energy to take off TiX₄(g), in eV", "methods_and_checks": ["r²SCAN+rVV10. Each value is one local removal from the lowest structure that a search found, with ligands from within 5 Å. What stays behind was only relaxed, so a value is an upper bound, and can jump by several eV between members with the atom that was within reach and how well its hole heals. All the methods share those structures, so their agreement doesn't make such a jump a trend in etching. None has been checked against a measurement. RPBE, rev-vdW-DF2 and HSE06 are single points on the r²SCAN+rVV10 structures and lattice, and of those only rev-vdW-DF2 has dispersion. The cell keeps the untreated lattice, so a modified layer can be strained. Energies have no zero-point, thermal or spin–orbit terms, and none is a barrier."], "members": [{"member": "F", "note": "Bonds cut: 3 Ti–O, 4 Sr–F and 3 Ti–F. It had 3 of its 4 ligands, and took 1 from other atoms.", "r²SCAN+rVV10": 4.63, "RPBE": 1.68, "rev-vdW-DF2": 3.82, "HSE06": 3.29}, {"member": "Cl", "note": "Bonds cut: 2 Cl–H, 2 Sr–Cl, 3 Ti–Cl and 5 Ti–O. It had 1 of its 4 ligands, but by the net change it left 1 of those behind, and took 4 from other atoms.", "r²SCAN+rVV10": 3.82, "RPBE": 1.06, "rev-vdW-DF2": 3.21, "HSE06": 2.47}, {"member": "Br", "note": "Bonds cut: 5 Ti–O, 3 Ti–Br, 4 Sr–Br and 2 Br–H. It had 1 of its 4 ligands, but by the net change it left 1 of those behind, and took 4 from other atoms. With the rest in its lowest known form it would be 3.18 eV in r²SCAN+rVV10.", "RPBE": 0.58, "rev-vdW-DF2": 3.95, "HSE06": 2.94}]}, {"quantity": "the energy to take off H₂O(g), in eV", "methods_and_checks": ["r²SCAN+rVV10. Each value is one local removal from the lowest structure that a search found, with ligands from within 5 Å. What stays behind was only relaxed, so a value is an upper bound, and can jump by several eV between members with the atom that was within reach and how well its hole heals. All the methods share those structures, so their agreement doesn't make such a jump a trend in etching. None has been checked against a measurement. RPBE, rev-vdW-DF2 and HSE06 are single points on the r²SCAN+rVV10 structures and lattice, and of those only rev-vdW-DF2 has dispersion. The cell keeps the untreated lattice, so a modified layer can be strained. Energies have no zero-point, thermal or spin–orbit terms, and none is a barrier."], "members": [{"member": "F", "note": "Bonds cut: none. It had 2 of its 2 ligands already.", "r²SCAN+rVV10": 0.79, "RPBE": 0.37, "rev-vdW-DF2": 0.73, "HSE06": 0.59}, {"member": "Cl", "note": "Bonds cut: 1 O–H, 1 Sr–O and 2 Ti–O. It had 1 of its 2 ligands, and took 1 from other atoms.", "r²SCAN+rVV10": 1.93, "RPBE": 1.05, "rev-vdW-DF2": 1.68, "HSE06": 1.54}, {"member": "Br", "note": "Bonds cut: 1 Sr–O, 2 Ti–O and 1 O–H. It had 1 of its 2 ligands, and took 1 from other atoms.", "RPBE": 1.11, "rev-vdW-DF2": 1.91, "HSE06": 1.73}]}]}